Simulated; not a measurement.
{"formula": "Pd6SiSb2", "space_group": "P-62m", "property": "orbital make-up of the electronic states", "method": {"name": "r²SCAN, with Löwdin's projections of the states", "program": "our DFT code", "known_error": "In our tests on 61 crystals, our DFT code and VASP agreed within 0.05 eV on a centre and 1 point on a share nine times in ten, but another choice of orbitals often changes a share by 10 to 60% of itself, and typically moves a centre by 0.1 eV, or by 0.3 for an early metal's d and 0.7 for a metal's p."}, "notes": ["Our DFT code projects the states on free atoms' orbitals, made orthogonal by Löwdin's method, and our own script averages over energy, so counts and shares are approximate.", "A shell's centre is the mean energy of the middle 80% of its filled states, over all its element's atoms, and its marks are the means around their 10% and 90% points. Its count includes its share of the bonds, so a formally empty shell has one too.", "Energies are from the Fermi level, and states are counted down to −12 eV, or −17 for Si 3p, Sb 5s and Sb 5p. A shell may have gaps between its marks, so its centre is a mean and needn't be a level. Weight in a distant band can pull a mark far out, and the centre too.", "Densities of states are of both spins, and are converged to about 5%, except beside narrow peaks and in dips. Those at the Fermi level are averaged over about 0.1 eV, so beside a steep edge they take in its tail.", "The rest of the states lies in shells that aren't named, such as most elements' outer s, or in no orbital, as between the atoms. Most metals' empty p shells aren't projected on, so their neighbours' counts and shares take in part of that weight.", "These states are calculated without spin–orbit coupling, which would split Sb 5p."], "structure": {"cell": {"a": 6.944, "c": 3.549}, "sites": [["Pd", "3f", 0.3748, 0, 0], ["Pd", "3g", 0.7552, 0, 0.5], ["Si", "1a", 0, 0, 0], ["Sb", "2d", "1/3", "2/3", 0.5]], "relaxed_in": "r²SCAN", "starting_structure": "a calculated one from the Open Quantum Materials Database"}, "values": {"filled_shells": {"Pd 4d": {"electrons_per_atom": 9.3, "centre_eV": -3.69, "lower_mark_eV": -5.8, "upper_mark_eV": -2.1}, "Si 3p": {"electrons_per_atom": 2.7, "centre_eV": -5.12, "lower_mark_eV": -6.8, "upper_mark_eV": -1.4}, "Sb 5s": {"electrons_per_atom": 1.6, "centre_eV": -10.25, "lower_mark_eV": -11.8, "upper_mark_eV": -2.5}, "Sb 5p": {"electrons_per_atom": 3.3, "centre_eV": -4.53, "lower_mark_eV": -6.7, "upper_mark_eV": -1.0}}, "states_at_the_fermi_level_per_eV_per_atom": 0.44, "mean_states_per_eV_per_atom_in_ranges_from_the_fermi_level": {"−1.5 to 0 eV": 0.3, "−0.3 to 0 eV": 0.34, "0 to 0.3 eV": 0.38, "0 to 1.5 eV": 0.4}, "shares_at_the_fermi_level_percent": {"Pd 4d": 45, "Sb 5p": 29, "Sb 5s": 9, "Si 3p": 6, "the rest": 11}, "states_at_the_fermi_level_per_eV_per_atom_of_its_element": {"Pd 4d": 0.3, "Si 3p": 0.24, "Sb 5s": 0.18, "Sb 5p": 0.58}}, "ground_state": {"method": "r²SCAN", "program": "our DFT code", "energy_above_hull_meV_per_atom": 0, "magnetic_order": "none"}, "notes_on_the_results": {"notes": ["Within 1.5 eV of the Fermi level the density of states, per eV and atom and averaged over about 0.1 eV, is highest (0.49) at +0.75 eV. Within 1.5 eV of the Fermi level it is lowest (0.15) at −0.60 eV."]}, "run_times": {"this_property": ["Our DFT code, r²SCAN single point with density of states (9 atoms, 360 k-points, 2,299-point k-mesh for the density of states): 21 s on 16 vCPUs (AMD EPYC)."]}}